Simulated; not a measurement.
{"formula": "La8MgHf4O20", "space_group": "Pm", "property": "refractive index and optical absorption", "method": {"name": "r²SCAN by independent particles, moved to HSE06's gap, without excitons, local fields, phonons or spin–orbit coupling", "program": "dft", "known_error": "In our tests on 54 crystals with direct gaps over 1.2 eV, it missed the refractive index measured below the gap by 3% on average, while Abbe numbers were about a quarter too high, and absorption near the edge was often only half the measured."}, "notes": ["r²SCAN misplaces the f levels of La, so the transitions from or to them are unreliable.", "The onsets share the error of HSE06's gap. In our tests on 150 semiconductors to which it gave 1 to 4 eV, HSE06 missed the measured gap by 0.3 eV on average, and was up to about 1 eV too narrow in ionic ones.", "Coordinates of k are in the reciprocal axes of the conventional cell.", "The remaining notes are on the crystal's structure and ground state.", "The gap in r²SCAN is typically 20 to 30% too narrow, by our tests."], "caution": "Some of these results are doubtful; see the notes after them.", "structure": {"cell": {"a": 11.243, "b": 3.935, "c": 11.992, "beta": 91.1}, "sites": [["La", "1a", 0, 0, 0], ["La", "1a", 0.0176, 0, 0.3407], ["La", "1a", 0.491, 0, 0.6284], ["La", "1a", 0.5196, 0, 0.288], ["La", "1b", 0.2413, 0.5, 0.7857], ["La", "1b", 0.258, 0.5, 0.1319], ["La", "1b", 0.7375, 0.5, 0.8166], ["La", "1b", 0.7496, 0.5, 0.4883], ["Mg", "1a", 0.7103, 0, 0.03], ["Hf", "1a", 0.4502, 0, 0.9569], ["Hf", "1a", 0.95, 0, 0.6758], ["Hf", "1b", 0.3066, 0.5, 0.4457], ["Hf", "1b", 0.7876, 0.5, 0.193], ["O", "1a", 0.116, 0, 0.7222], ["O", "1a", 0.1227, 0, 0.1624], ["O", "1a", 0.3647, 0, 0.8048], ["O", "1a", 0.3606, 0, 0.4527], ["O", "1a", 0.3798, 0, 0.112], ["O", "1a", 0.6158, 0, 0.8872], ["O", "1a", 0.6235, 0, 0.4732], ["O", "1a", 0.8564, 0, 0.1662], ["O", "1a", 0.8666, 0, 0.8272], ["O", "1a", 0.8992, 0, 0.5129], ["O", "1b", 0.1103, 0.5, 0.9628], ["O", "1b", 0.1421, 0.5, 0.3966], ["O", "1b", 0.351, 0.5, 0.6127], ["O", "1b", 0.3898, 0.5, 0.9559], ["O", "1b", 0.3898, 0.5, 0.298], ["O", "1b", 0.6186, 0.5, 0.6585], ["O", "1b", 0.6545, 0.5, 0.2971], ["O", "1b", 0.8033, 0.5, 0.0158], ["O", "1b", 0.8921, 0.5, 0.6733], ["O", "1b", 0.897, 0.5, 0.3251]], "relaxed_in": "r²SCAN", "starting_structure": "a calculated one from the Materials Project"}, "values": {"refractive_index_at_long_wavelengths": 2.16, "electronic_permittivity": 4.68, "refractive_index_at_589_nm": 2.12, "refractive_index_at_589_nm_by_polarisation": {"along b": 1.8, "at 44° from c": 2.14, "at 45° from a": 2.39}, "birefringence_at_long_wavelengths": 0.192, "birefringence_at_589_nm": 0.582, "abbe_number": null, "onset_of_direct_absorption_at_1_per_μm_eV": 1.51, "onset_above_band_gap_eV": 0.0, "onset_of_direct_absorption_at_10_per_μm_eV": 1.52, "direct_absorption_at_589_nm_per_μm": 2.4, "efficiency_of_an_ideal_solar_cell_0.5_μm_thick_by_direct_absorption_percent": 30.9}, "ground_state": {"method": "r²SCAN", "program": "dft", "energy_above_hull_meV_per_atom": 76, "magnetic_order": "none"}, "notes_on_the_results": {"notes": ["Every transition is moved up by 0.39 eV, which makes the least direct gap 1.51 eV, as in HSE06. That is also its band gap.", "The transition across r²SCAN's least direct gap, at the zone-boundary point k = (0.5, 0.5, 0), is weak: its Kane energy 2|p|²/m is 0.44 eV, as a mean over polarisations. No transition at that point up to 3.0 eV higher has a mean Kane energy of 1 eV. But absorption is strong just above that gap, so the transition across the least direct gap doesn't describe the edge.", "Some polarisation reaches 1 per μm at 1.51 eV, and at 2.43 eV all of them do, a spread of 0.92 eV. The first polarisation lies along b and the last at 37° from a, 90° apart.", "Up to 9 eV, the mean ε₂, smoothed by 0.1 eV, has a peak of 1.6 at 2.6 eV.", "Light of 589 nm lies above the direct gap, so the index there is the real part of a complex one, which we haven't tested and which can change fast with the wavelength. The mean index rises by 0.2137 from 656 to 486 nm, for an Abbe number of 5.2, which doesn't count, since the crystal absorbs at or near those wavelengths.", "Sunlight (AM1.5G) offers 28.6 mA/cm² above the band gap of 1.51 eV, of which a film 500 nm thick on a mirror, with no reflection at its front, absorbs 27.7. With only the radiative loss of a perfect absorber with that gap, a film's efficiency would be 30.9%.", "The remaining notes are on the crystal's structure and ground state.", "Learned potentials relaxed some other structures of this formula and put them higher, and DFT didn't calculate them, so one may still be lower."]}, "run_times": {"this_property": ["HSE06 single point with band energies (33 atoms, 36 k-points, bands at 6 k-points): 81 s on 32 vCPUs (Intel Xeon).", "r²SCAN single point with independent-particle optics (33 atoms, 32 k-points, 386 bands, k·p interpolation between the k-points): 81 s on 16 vCPUs (Intel Xeon).", "r²SCAN single point with independent-particle optics (33 atoms, 32 k-points, 1 k-point for the optics, 160 empty bands): 71 s on 16 vCPUs (Intel Xeon).", "Together these used 84 vCPU-minutes."]}}